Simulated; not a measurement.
{"defect": "interstitial O", "place": "0.1 Å into the monolayer WS₂ from interface 1, monolayer WS₂ under amorphous HfO₂", "stack": "amorphous HfO₂ on monolayer WS₂", "series": ["interstitial O in a stack of amorphous HfO₂ on monolayer WS₂, by its depth at interface 1, monolayer WS₂ under amorphous HfO₂", "interstitial O beside site 7 in a stack of amorphous HfO₂ on monolayer MoS₂, and in stacks of the same bonding, by the sheet's metal"], "model": "The clean cell has 198 atoms and is 12.7 × 11.0 Å in the plane. It repeats 6 Å of monolayer WS₂ and 13 Å of amorphous HfO₂, with no vacuum. The periodic stack alternates unstrained monolayer WS₂ with amorphous HfO₂, whose outermost O atoms are 11 Å apart, across van der Waals gaps. One S atom has a weak bond of 2.9 Å to an exposed Hf. The oxide's faces have 2.9 hydroxyl groups per nm². The oxide was melted and quenched alone, between flat walls, on the learned potential NEP89, and then annealed on the learned potential PET-MAD, while a restraint kept the film from polarising along the normal. This one was chosen from 8 that r²SCAN+rVV10 relaxed, by their energies, gaps, built-in fields and odd coordinations. It was made with Mo, of which W then replaced all. r²SCAN+rVV10 aged it by keeping whichever of 294 local disturbances lowered it without ordering the glass further, and relaxed its atoms and its period. It is one model of many possible local structures.", "method": "Plane-wave PAW DFT in our DFT code, with waves that fade out about a cutoff of 510 eV and end at 561, the one k-point (¼, ¼, ¼) and 0.01 eV of Gaussian smearing. The meta-GGA r²SCAN and the screened hybrid HSE06 each relaxed all the atoms, at a fixed lattice. In this stack r²SCAN has rVV10 and HSE06 has D3(BJ), and the others have no dispersion. In the model that corrects for periodic images, the sheet has its bulk crystal's permittivities over one layer's spacing, and a further 0.6 Å of vacuum, with smoothed edges, parts it from the insulator on each side. That width was fitted to the far atoms' potentials in 58 charged states of such stacks with glasses, and in five with h-BN. The learned potential PET-MAD, which knows no charge, relaxed 74 starts near this site and proposed 31 forms. Rough neutral single points, and then the relaxed states' orbitals, suggested which charges could be stable with the Fermi level between about -0.2 and 2.3 eV on HSE06's scale below. No charge past ±4 was tried, nor past ±2 in a cell that differs from the clean one only by an O atom or an added H. r²SCAN relaxed the likeliest forms, and some that were built by rule, with the charge +1, 0, −1 or −2. In each charge that it held, it also relaxed any new form among the lowest two that another learned potential found from those forms and 32 or more distortions. That search had two rounds, whose starts and forms are counted together, repeats included. The second had more and other distortions, and handed up to twice as many forms to r²SCAN. HSE06 relaxed the lowest of them and further starts, with the charge +1, 0, −1 or −2. Each charge's lowest state was then solved again, in every functional, with a free spin and a search for lower electronic states. A charge counts only if it stays at the defect. Its periodic images are removed by this study's own solution of Komsa and Pasquarello's model, with a Gaussian charge and a fitted dipole between layers of calculated permittivity, lined up at the far atoms. As a check, HSE06 relaxed each state again in a cell of twice the area, without that search. A layer's band edges are calculated apart, in the same functional on a k-mesh, and lined up by the potential at its inner atoms. They are the bulk material's, and lack a thin layer's confinement, though a monolayer's are those of the lone sheet. A crystal's have r²SCAN's shift from spin–orbit coupling, which nothing else has, and a glass's lie in the tails of its bands. No energy has vibrations or temperature.", "known_errors": "Against 10 measured levels of dangling bonds at Si and SiC under SiO₂, HSE06 was 0.58 eV off on average (28% of the gap). That failed our check, as it did no better between like cases than predicting no change. On Si its +1/0 levels were on average 0.31 eV too low (28%), and its 0/−1 levels 0.13 eV too high (12%). On SiC those of a C adatom over a second-layer C, which may not be the measured centre, were 2.01 eV too high (62%). Against 46 measured levels of main-group defects in bulk crystals, placed in the middle of such stacks' channels, HSE06 gave a value for 43, and was 0.13 eV off on average (7% of the gap). That missed our marks, but beat predicting no change between like cases. Against 24 measured levels of transition metals placed likewise, HSE06 was 0.18 eV off on average (13% of the gap). That passed our check. Against 9 measured levels in insulators, which are less surely assigned, HSE06 gave a value for 7, and was 0.54 eV off on average (8% of the insulator's calculated gap), mostly too low. That missed our marks, but beat predicting no change between like cases. Against 36 measured valence offsets at insulators, HSE06 was 0.73 eV off on average (36% of their size), mostly too low. That missed our marks, but beat predicting no change between like cases. HSE06's isotropic hyperfine couplings were a median of 22% from 9 measured ones. That missed our marks, but beat predicting no change between like cases. A 4×4 k-mesh moved r²SCAN's formation energies of seven defects by up to 0.03 eV (about 1%) in a stack on Si that is 12 Å wide, and a Si vacancy's by 0.18 eV (about 5%) in one of 11 Å. The search for forms had one round unless the method says two, and it can miss a lower one, above all in a glass. After one round, a harder search put some charge over 0.1 eV lower in r²SCAN in 18 of 70 random defects, by 0.55 eV on average (19% of those formation energies) and up to 1.3. After two, a third round did so in 8 of 50 others, by 0.47 eV on average (23% of those formation energies) and up to 1.0. A state with fewer than two unpaired electrons had our DFT code's light search for lower electronic states, and its standard one lowered none of 180 such states. In 139 defects, VASP's r²SCAN levels on the same structures differed by 0.02 eV on average (0.8% of the first layer's HSE06 gap).", "notes": ["In HSE06's charge −2 one of the stack's own H atoms has left its bond (O155–H191), which makes another defect. Its energy and levels include that reaction."], "conventions": "Edges, levels and orbitals count from each functional's own valence edge of monolayer WS₂, where that layer comes nearest to the defect. A formation energy has the Fermi level there, and exchanges atoms with O₂ molecules. Atoms keep their numbers in the clean stack. The near atoms' places count from the defect's centre, with z across the layers. Each is at its periodic image nearest that, so a bond may cross the cell's edge. An IAO charge is an atom's charge in our DFT code's intrinsic atomic orbitals. A distortion leaves out any shift of the whole sheet against the film.", "band_edges_eV": {"HSE06": {"monolayer WS₂": {"valence": 0.0, "conduction": 2.07}, "amorphous HfO₂": {"valence": -1.26, "conduction": 4.3}}, "HISS": {"monolayer WS₂": {"valence": 0.0, "conduction": 2.15}, "amorphous HfO₂": {"valence": -1.71, "conduction": 4.64}}, "TASK": {"monolayer WS₂": {"valence": 0.0, "conduction": 1.78}, "amorphous HfO₂": {"valence": -0.72, "conduction": 4.6}}, "r²SCAN": {"monolayer WS₂": {"valence": 0.0, "conduction": 1.71}, "amorphous HfO₂": {"valence": -0.78, "conduction": 3.64}}}, "lowest held charges as the Fermi level rises through the gap of monolayer WS₂": {"HSE06": ["0", "−2"], "HISS": ["0", "−2"], "TASK": ["0", "−2"], "r²SCAN": ["0", "−2"]}, "charge_transition_levels": [{"charges": "0/−1", "eV": {"HSE06": 1.96, "HISS": 2.04, "TASK": 1.95, "r²SCAN": 1.58}, "against monolayer WS₂": {"in the gap": ["HSE06", "HISS", "r²SCAN"], "over the conduction edge": ["TASK"]}, "in_HSE06": {"both_charges_can_be_the_lowest": false, "mass_weighted_distortion_angstrom_root_u": 3.6, "note": "The two charges differ in their bonds, so the distortion and any relaxation energy include that rebonding, which may have a barrier.", "from the edges of monolayer WS₂, eV": {"over_valence": 1.96, "under_conduction": 0.11}, "from the edges of amorphous HfO₂, eV": {"over_valence": 3.22, "under_conduction": 2.34}, "at the fixed atoms of charge −1": {"vertical_level_eV": 1.5, "relaxation_energy_eV": 0.46}, "eV in a cell of twice the area": 1.99}}, {"charges": "0/−2", "eV": {"HSE06": 1.07, "HISS": 1.15, "TASK": 1.05, "r²SCAN": 0.73}, "against monolayer WS₂": {"in the gap": ["HSE06", "HISS", "TASK", "r²SCAN"]}, "in_HSE06": {"both_charges_can_be_the_lowest": true, "note": "The two charges differ in their bonds, so the distortion and any relaxation energy include that rebonding, which may have a barrier.", "from the edges of monolayer WS₂, eV": {"over_valence": 1.07, "under_conduction": 1.0}, "from the edges of amorphous HfO₂, eV": {"over_valence": 2.32, "under_conduction": 3.23}, "eV in a cell of twice the area": 1.06}}, {"charges": "−1/−2", "eV": {"HSE06": 0.18, "HISS": 0.25, "TASK": 0.15, "r²SCAN": -0.12}, "against monolayer WS₂": {"in the gap": ["HSE06", "HISS", "TASK"], "under the valence edge": ["r²SCAN"]}, "in_HSE06": {"both_charges_can_be_the_lowest": false, "note": "The two charges differ in their bonds, so the distortion and any relaxation energy include that rebonding, which may have a barrier.", "from the edges of monolayer WS₂, eV": {"over_valence": 0.18, "under_conduction": 1.89}, "from the edges of amorphous HfO₂, eV": {"over_valence": 1.43, "under_conduction": 4.12}, "at the fixed atoms of charge −1": {"vertical_level_eV": 2.17, "relaxation_energy_eV": 2.0}, "eV in a cell of twice the area": 0.13}}], "U = E(q+1) + E(q−1) − 2E(q), in eV, by q": {"−1": {"HSE06": -1.78, "HISS": -1.79, "TASK": -1.8, "r²SCAN": -1.7}}, "charge_states": [{"charge": "0", "formation_energy_eV": {"HSE06": -0.7, "HISS": -0.52, "r²SCAN": -0.81}, "in_HSE06": {"net_spin_moment_mu_B": 0, "atoms": [{"atom": "O199", "bonds_angstrom": {"S18": 1.499}, "iao_charge": -0.89}], "new_bonds_angstrom": {"S18–O199": 1.5}, "largest_move_of_a_host_atom_angstrom": {"within 5 Å": 1.22, "beyond": 0.28}, "included_correction_for_periodic_images_eV": 0.0, "near_atoms_angstrom": {"O199": [0.0, 0.0, 0.0], "S18": [0.04, -0.01, -1.5], "H192": [1.06, -1.4, 0.91], "H191": [1.8, 1.84, 1.12], "Hf53": [-0.78, 1.04, 2.54], "O137": [1.9, -1.71, 1.27], "O155": [1.76, 1.29, 1.91], "O124": [-2.22, -0.45, 2.23], "O157": [0.15, -0.87, 3.14], "S7": [-3.11, -0.03, -1.42], "S21": [-1.52, 2.74, -1.43], "S39": [-1.51, -2.79, -1.42], "W17": [-1.55, -0.96, -2.98], "S33": [1.66, 2.74, -1.4], "W32": [0.07, 1.84, -2.97], "W29": [1.68, -0.96, -2.94], "S30": [3.25, -0.03, -1.39]}}, "change of HSE06's formation energy in a cell of twice the area, eV": 0.01, "higher_forms_without_the_electronic_search": {"r²SCAN": [{"eV_higher": 0.03, "net_spin_moment_mu_B": 0, "new_bonds_angstrom": {"S18–O199": 1.5, "Hf53–O199": 2.67}}, {"eV_higher": 0.54, "net_spin_moment_mu_B": 0, "new_bonds_angstrom": {"S7–O199": 1.48}}, {"eV_higher": 0.88, "net_spin_moment_mu_B": 0, "new_bonds_angstrom": {"Hf53–O199": 2.27, "Hf73–O199": 2.23, "O124–O199": 1.49}}, {"eV_higher": 1.73, "net_spin_moment_mu_B": 0, "new_bonds_angstrom": {"S18–O199": 1.58, "W32–O199": 2.15}}, {"eV_higher": 1.78, "net_spin_moment_mu_B": 0, "new_bonds_angstrom": {"S7–O199": 1.56, "W20–O199": 2.1}}]}}, {"charge": "−1", "formation_energy_eV": {"HSE06": 1.26, "HISS": 1.53, "r²SCAN": 0.77}, "in_HSE06": {"net_spin_moment_mu_B": 1, "atoms": [{"atom": "O199", "bonds_angstrom": {"S18": 1.557, "Hf53": 2.43}, "bond_angles_degrees": [160.4], "iao_charge": -0.89}], "new_bonds_angstrom": {"S18–O199": 1.56, "Hf53–O199": 2.43}, "largest_move_of_a_host_atom_angstrom": {"within 5 Å": 1.33, "beyond": 0.32}, "hirshfeld_spins": {"W29": 0.14, "S18": 0.12, "O199": 0.08, "W1": 0.07}, "hyperfine_couplings_MHz": [{"atom": "S18", "isotope": "S-33", "isotropic": 278.6, "principal_values": [272.8, 280.9, 282.0]}, {"atom": "O199", "isotope": "O-17", "isotropic": -74.0, "principal_values": [-103.2, -59.8, -59.1]}, {"atom": "W29", "isotope": "W-183", "isotropic": 36.2, "principal_values": [28.0, 36.6, 44.0]}, {"atom": "S19", "isotope": "S-33", "isotropic": 11.0, "principal_values": [6.3, 6.7, 20.1]}], "localised_orbitals": [{"eV": 1.62, "spin": "up", "filling": 1.0, "share_on_the_near_atoms": 0.45, "largest_shares": {"S18": 0.12, "W29": 0.11, "O199": 0.07, "W1": 0.06}}, {"eV": 2.21, "spin": "down", "filling": 0.0, "share_on_the_near_atoms": 0.43, "largest_shares": {"S18": 0.1, "W29": 0.09, "O199": 0.06, "S19": 0.06}}], "included_correction_for_periodic_images_eV": 0.03, "near_atoms_angstrom": {"O199": [-0.13, 0.17, 0.24], "S18": [0.02, 0.07, -1.31], "H192": [1.04, -1.31, 0.98], "Hf53": [-0.78, 1.0, 2.43], "O137": [1.88, -1.68, 1.27], "H191": [1.88, 1.84, 1.12], "O155": [1.85, 1.29, 1.92], "O124": [-2.23, -0.48, 2.24], "O157": [0.15, -0.9, 3.14], "W17": [-1.47, -0.85, -2.92], "S7": [-3.1, 0.03, -1.4], "W29": [1.59, -0.85, -2.89], "S39": [-1.5, -2.73, -1.4], "W32": [0.08, 1.82, -2.91], "S21": [-1.51, 2.8, -1.41], "S33": [1.67, 2.79, -1.37], "S30": [3.27, 0.0, -1.37]}}, "change of HSE06's formation energy in a cell of twice the area, eV": 0.05}, {"charge": "−2", "formation_energy_eV": {"HSE06": 1.43, "HISS": 1.78, "r²SCAN": 0.65}, "in_HSE06": {"net_spin_moment_mu_B": 0, "atoms": [{"atom": "O199", "bonds_angstrom": {"H191": 0.994, "Hf53": 1.958}, "bond_angles_degrees": [106.5], "iao_charge": -0.83}, {"atom": "Hf53", "bonds_angstrom": {"O199": 1.958, "O183": 1.97, "O124": 2.038, "O110": 2.094, "O120": 2.219, "O157": 2.505}, "iao_charge": 1.56, "iao_charge_in_the_clean_stack": 1.6}, {"atom": "O155", "bonds_angstrom": {"Hf59": 1.985, "Hf70": 2.009}, "bond_angles_degrees": [136.1], "iao_charge": -0.8, "iao_charge_in_the_clean_stack": -0.85}, {"atom": "H191", "bonds_angstrom": {"O199": 0.994}, "iao_charge": 0.36, "iao_charge_in_the_clean_stack": 0.37}], "new_bonds_angstrom": {"Hf52–O143": 2.49, "Hf53–O199": 1.96, "Hf58–O159": 2.57, "H191–O199": 0.99}, "broken_bonds_angstrom": {"Hf53–O155": 3.38, "O155–H191": 1.55}, "largest_move_of_a_host_atom_angstrom": {"within 5 Å": 1.69, "beyond": 0.3}, "included_correction_for_periodic_images_eV": 0.25, "near_atoms_angstrom": {"O199": [0.0, 0.84, 0.95], "S18": [0.49, -0.16, -1.52], "H192": [0.94, -0.91, 1.2], "H191": [0.91, 1.11, 1.24], "O137": [1.74, -1.46, 1.3], "Hf53": [-1.19, 1.16, 2.47], "S7": [-2.69, -0.15, -1.45], "S21": [-1.09, 2.59, -1.46], "O155": [2.17, 1.31, 2.12], "O124": [-2.41, -0.46, 2.27], "O157": [0.01, -0.89, 3.25], "W17": [-1.12, -1.06, -3.02], "S39": [-1.09, -2.88, -1.45], "W32": [0.47, 1.68, -3.05], "S33": [2.05, 2.59, -1.49], "O183": [-2.29, 2.54, 1.59], "Hf70": [3.4, -0.2, 1.64], "W29": [2.05, -1.06, -3.07], "S30": [3.62, -0.15, -1.5], "O120": [0.01, 2.76, 3.42], "O110": [-1.54, 1.03, 4.53], "Hf59": [2.17, 2.79, 3.44]}}, "change of HSE06's formation energy in a cell of twice the area, eV": 0.0, "higher_forms_without_the_electronic_search": {"HSE06": [{"eV_higher": 0.07, "net_spin_moment_mu_B": 0, "new_bonds_angstrom": {"Hf53–O199": 2.05, "H191–O199": 0.96}, "broken_bonds_angstrom": {"S30–Hf70": 3.33, "O155–H191": 3.73}}], "r²SCAN": [{"eV_higher": 0.04, "net_spin_moment_mu_B": 0, "new_bonds_angstrom": {"Hf53–O199": 2.05, "H191–O199": 0.96}, "broken_bonds_angstrom": {"S30–Hf70": 3.28, "O155–H191": 3.72}}, {"eV_higher": 0.12, "net_spin_moment_mu_B": 0, "new_bonds_angstrom": {"Hf53–O199": 2.22, "Hf58–O159": 2.42, "Hf73–O199": 2.17, "H192–O199": 0.99}, "broken_bonds_angstrom": {"Hf53–O155": 2.87, "Hf73–O141": 3.12, "Hf79–O120": 2.96, "O137–H192": 1.71}}, {"eV_higher": 0.33, "net_spin_moment_mu_B": 0, "new_bonds_angstrom": {"Hf53–O199": 2.1, "Hf58–O159": 2.41, "Hf73–O199": 2.04, "Hf93–O130": 2.73}, "broken_bonds_angstrom": {"Hf53–O155": 2.99, "Hf73–O141": 3.22, "Hf79–O120": 3.01}}]}}], "to_add_to_HSE06's_formation_energies_eV": {"with O from amorphous HfO₂ that is in equilibrium with the element Hf": 5.25}, "charges_tried_and_not_held": {"HSE06": {"+1": "a hole lay in the stack's own filled states, wholly or in part"}, "r²SCAN": {"+1": "a hole lay in the stack's own filled states, wholly or in part"}}, "agreement_of_the_functionals": {"formation_energies_of_one_sign": "3 of 3"}, "run_times": ["r²SCAN relaxation in our DFT code (198 atoms): 143 s on 16 vCPUs (AMD EPYC).", "search of the defect's forms with the learned potential PET-MAD, 2 runs (199 atoms): 327 to 335 s each on 16 vCPUs (AMD EPYC, Intel Xeon).", "r²SCAN single point with a search for lower states in our DFT code (198 atoms): 217 s on 16 vCPUs (AMD EPYC).", "r²SCAN rough single points on the proposed forms in our DFT code, 8 runs (199 atoms): 137 to 280 s each on 16 vCPUs (AMD EPYC 9755, Intel Xeon 6975P-C, Intel Xeon Platinum 8488C).", "r²SCAN relaxation in our DFT code, 29 runs (198 to 199 atoms): 15 to 37 s each on one H100.", "relaxations with a learned potential, and not DFT, 6 runs (199 atoms): 8 to 18 s each on one shared H100.", "r²SCAN single point with a search for lower states in our DFT code, 3 runs (199 atoms): 17 to 20 s each on one H100.", "HSE06 relaxation in our DFT code (198 atoms): 1,190 s on 16 vCPUs (AMD EPYC).", "HSE06 single point with a search for lower states in our DFT code (198 atoms): 57 s on one H200.", "HSE06 relaxation in our DFT code, 8 runs (199 to 397 atoms): 23 to 178 s each on one H100.", "HSE06 single point with a search for lower states in our DFT code, 5 runs (199 atoms): 55 to 61 s each on one H100.", "HISS single point with a search for lower states in our DFT code, 4 runs (198 to 199 atoms): 75 to 91 s each on one H100.", "TASK single point with a search for lower states in our DFT code, 3 runs (199 atoms): 21 to 26 s each on one H100.", "TASK single point with a search for lower states in our DFT code (198 atoms): 602 s on 16 vCPUs (AMD EPYC).", "HSE06 relaxation in our DFT code (396 atoms): 54 s on one H200."]}